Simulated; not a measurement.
{"formula": "C6H2Br2ClF", "space_group": "P2_1/c", "property": "relaxed structure and formation energy", "method": {"name": "r²SCAN+rVV10", "program": "dft", "known_error": "On molecular and organic crystals with hydrogen in our tests, none with a Hubbard U, it put 14 formation energies 0.1 eV per atom below their measured enthalpies, and made volumes 5% too small, on average. Its competing phases and elements may have used any of our builds. Put on one zero, their energies agreed within 0.13 meV per atom in nine of ten, but about one magnetic run in fifty ended in another state."}, "notes": ["A learned potential took the relaxation's first steps, and DFT finished it. No distortion of lower symmetry was looked for, except any that an order of spins or orbitals brings, so the crystal may be unstable against one.", "The hull is built from a list of measured and predicted phases of these elements, in the same method. Most of those were relaxed by a learned potential and then loosely by DFT, which in a few left the potential's cell as it was.", "The cohesive energy is relative to free atoms, and not to free molecules.", "An organic compound can lie far above the hull and still keep, since its bonds change only over high barriers.", "The groups are judged by their atoms' distances, and leave out bonds to metals.", "A label such as C1 counts that element's sites, in the structure's order.", "In a crystal of molecules, the gap in r²SCAN+rVV10 was typically 35 to 45% narrower than by G₀W₀ in our tests."], "values": {"formation_energy_eV_per_atom": -0.141, "energy_above_hull_meV_per_atom": 244, "cohesive_energy_eV_per_atom": 4.81, "band_gap_eV": 3.83, "gap_is_direct": false, "least_direct_gap_eV": 3.98, "density_g_per_cm3": 2.64, "volume_Å3_per_atom": 15.13, "magnetic_order": "none", "covalent_groups_of_non_metals_per_formula_unit": {"C6H2Br2ClF": 1}, "dimensions_of_bonding": 0, "is_polar": false, "nearest_neighbours_Å": {"C–H": 1.08, "C–F": 1.34, "C–C": 1.38, "C–Cl": 1.72, "C–Br": 1.89}, "neighbours": {"C1 and C5": "2 C at 1.39 to 1.40 Å (122° apart) and 1 Br at 1.89 Å", "C2 and C6": "1 H at 1.08 Å and 2 C at 1.38 to 1.39 Å (C–C–C 118°)", "C3": "2 C at 1.40 Å (118° apart) and 1 Cl at 1.72 Å", "C4": "1 F at 1.34 Å and 2 C at 1.38 Å", "H1 and H2": "1 C at 1.08 Å", "Br1 and Br2": "1 C at 1.89 Å", "Cl": "1 C at 1.72 Å", "F": "1 C at 1.34 Å"}, "lowest_mixture_of_other_formulas": [{"formula": "C", "share_of_atoms": 0.5}, {"formula": "HCl", "space_group": "Cmc2_1", "share_of_atoms": 0.167, "formation_energy_eV_per_atom": -0.632, "structure_is_from": "the Materials Project"}, {"formula": "HF", "space_group": "Cmc2_1", "share_of_atoms": 0.167, "formation_energy_eV_per_atom": -1.678, "structure_is_from": "our own calculations"}, {"formula": "Br2", "share_of_atoms": 0.167}], "energy_above_that_mixture_meV_per_atom": 244}, "measured": ["The calculation began from the structure of COD 2105703 (doi:10.1107/S0108768109004066).", "Measured: volume 15.79 Å³/atom (173 K, diffraction)."], "structure": {"cell": {"a": 3.827, "b": 13.329, "c": 14.256, "beta": 93.18}, "sites": [["C", "4e", 0.0683, 0.2149, 0.1629], ["C", "4e", 0.094, 0.2109, 0.5954], ["C", "4e", 0.1869, 0.2303, 0.2564], ["C", "4e", 0.2455, 0.1206, 0.6229], ["C", "4e", 0.3381, 0.1769, 0.7803], ["C", "4e", 0.3703, 0.1018, 0.714], ["H", "4e", 0.0021, 0.2228, 0.5231], ["H", "4e", 0.4899, 0.0304, 0.7323], ["Br", "4e", 0.125, 0.5902, 0.3753], ["Br", "4e", 0.4911, 0.6497, 0.5955], ["Cl", "4e", 0.1475, 0.1382, 0.3395], ["F", "4e", 0.2754, 0.0486, 0.5583]], "relaxed_in": "r²SCAN+rVV10", "before_relaxation": {"source": "a measured one from the Crystallography Open Database", "space_group": "P2_1/c", "cell": {"a": 3.894, "b": 13.511, "c": 14.43, "beta": 93.64}, "sites": [["C", "4e", 0.0814, 0.2162, 0.1641], ["C", "4e", 0.1035, 0.2116, 0.5968], ["C", "4e", 0.195, 0.2324, 0.2563], ["C", "4e", 0.2523, 0.1231, 0.6244], ["C", "4e", 0.3441, 0.1773, 0.7801], ["C", "4e", 0.3718, 0.1031, 0.7138], ["H", "4e", 0.0198, 0.2226, 0.5344], ["H", "4e", 0.4706, 0.0407, 0.73], ["Br", "4e", 0.109, 0.5922, 0.3735], ["Br", "4e", 0.4887, 0.6488, 0.5974], ["Cl", "4e", 0.1619, 0.141, 0.3389], ["F", "4e", 0.2773, 0.0514, 0.5594]]}}, "notes_on_the_results": {"notes": ["The strongest bonds, judged by their lengths, form separate C₆H₂Br₂ClF groups, and the shortest contact between those is F–F at 2.78 Å.", "The formation energy is relative to graphite, H₂ molecules, solid Br₂, Cl₂ molecules and F₂ molecules.", "No moments survive from a start with parallel spins.", "The band gap is indirect, from the zone-boundary point k = (0, 0.5, 0) to the zone-boundary point k = (0.5, 0.5, 0). The least direct gap lies at Γ. Here k is in the reciprocal axes of the conventional cell."]}, "run_times": {"relaxation_and_ground_state": ["The learned potential PET-MAD, first guess at the structure, which DFT may not use (48 atoms): 19 s on 4 vCPUs (AMD EPYC).", "r²SCAN+rVV10 single point (48 atoms, 12 k-points, spin-polarised): 10 s on 16 vCPUs (AMD EPYC).", "r²SCAN+rVV10 relaxation, 2 runs (48 atoms): 22 s (12 k-points, 11 steps) and 38 s (56 k-points, 2 steps) on 16 vCPUs.", "r²SCAN+rVV10 single point with band energies, 3 runs (48 atoms, 12 k-points): from 18 s (bands at 17 k-points) to 32 s (bands at 69 k-points) on 16 vCPUs (Intel Xeon), summing to 72 s.", "Together these used 39 vCPU-minutes."]}}